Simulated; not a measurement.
{"formula": "Ta3SiN4", "space_group": "Pm-3m", "property": "barrier to an atom's migration", "of": {"atom": "N", "mechanism": "vacancy", "path": "the easiest"}, "method": {"name": "a search for hops in the learned potential PET-MAD, which gave no path to be calculated in r²SCAN", "program": "UPET 0.3.1 and ASE 3.30", "known_error": "Nonmetals' vacancies in metals weren't tested against measurements, but plain r²SCAN missed 15 measured barriers of other vacancies by 0.12 eV on average."}, "notes": ["Within one search, any second potential only recalculates the energies, with no atom moved, and its figures aren't given here.", "The values leave out spin–orbit coupling."], "values": {"barrier_eV": null}, "structure": {"cell": {"a": 4.391}, "sites": [["Ta", "3c", 0, 0.5, 0.5], ["Si", "1a", 0, 0, 0], ["N", "1b", 0.5, 0.5, 0.5], ["N", "3d", 0.5, 0, 0]], "relaxed_in": "r²SCAN", "starting_structure": "an ordered model of a disordered alloy, made by putting other elements into a structure from the Materials Project or the Crystallography Open Database and relaxing it with the learned potential PET-OMat"}, "ground_state": {"method": "r²SCAN", "program": "dft", "energy_above_hull_meV_per_atom": 782, "magnetic_order": "none"}, "notes_on_the_results": {"notes": ["No barrier is given, since the perfect crystal is unstable in the learned potential PET-MAD: relaxed from small random shifts, its atoms end up to 0.7 Å from their sites, and its energy falls by 250 meV per atom, which is too far for the search to follow hops between those sites. That rests on structures that the potential relaxed and DFT didn't."]}, "run_times": {"this_property": ["The learned potential PET-MAD, relaxations and nudged elastic bands for a vacancy's hops, unfinished (63 atoms): 76 s on 16 vCPUs (AMD EPYC)."]}}